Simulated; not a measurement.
{"formula": "Rb2ZnSnSe4", "space_group": "I-42m", "property": "Bader charges", "method": {"name": "r²SCAN+rVV10, with Bader's analysis of the density", "program": "our DFT code", "known_error": "In our tests on over 100 crystals, our DFT code's and VASP's mean charges of an element differed by 0.01 e in the median, and by about 0.3 e at most, in perchlorates, where our DFT code's match a calculation with all the electrons."}, "notes": ["A Bader charge is not an oxidation state: in a salt it's usually smaller, and in an alloy it also counts how the atoms share the space.", "Our own script averages the atoms' charges, and gives any maximum of the density on a bond between two like atoms of a non-metal or metalloid to those atoms.", "The values leave out spin–orbit coupling.", "The remaining notes are on the crystal's structure and ground state.", "The gap in r²SCAN+rVV10 is typically 20 to 30% too narrow, by our tests.", "With spin–orbit coupling a gap in r²SCAN+rVV10 is usually too narrow, so it needn't be nearer the real one than the gap without."], "structure": {"cell": {"a": 8.242, "c": 6.748}, "sites": [["Rb", "4c", 0, 0.5, 0], ["Zn", "2a", 0, 0, 0], ["Sn", "2b", 0, 0, 0.5], ["Se", "8i", 0.1621, 0.1621, 0.2464]], "relaxed_in": "r²SCAN+rVV10", "starting_structure": "a calculated one, made by putting other elements into a structure from the Materials Project or the Crystallography Open Database and relaxing it with the learned potential PET-OMat"}, "values": {"mean_charges_e": {"Rb": 0.8, "Zn": 0.81, "Sn": 1.27, "Se": -0.92}, "mean_basin_volumes_Å3": {"Rb": 25.2, "Zn": 15.1, "Sn": 20.5, "Se": 35.8}}, "ground_state": {"method": "r²SCAN+rVV10", "program": "our DFT code", "energy_above_hull_meV_per_atom": 0, "magnetic_order": "none"}, "run_times": {"this_property": ["Our DFT code, r²SCAN+rVV10 single point with Bader charges (8 atoms, 192 k-points): 60 s on 4 vCPUs (Intel Xeon)."]}}